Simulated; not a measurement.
{"subject": "Diffusion of one Ru adatom at a close-packed step of Pd(100)", "series": ["Adatoms at a close-packed step of Pd(100), in which the adatom changes", "Ru adatoms at a close-packed step of metals' fcc (100) faces, in which the substrate's metal changes"], "substrate": "The cell has Pd₈₀ and one adatom, in 10.96 × 12.56 Å at 84°, and is 23.5 Å high. It was cut from the fcc crystal (a = 3.875 Å in PBEsol), with close-packed rows along x, and its lowest 40 atoms are held. The slab is the vicinal (9 1 1) face, whose straight steps have no kinks and lie only four or five rows apart. The clean slab was relaxed in each semilocal method, also from one random shake, which found nothing lower by over 0.02 eV. No other reconstruction was tried, whatever the real face does.", "method": {"PBEsol": "Plane-wave PAW in the DFT code, with a cutoff of 420 eV (the middle of a smooth one), 3 × 3 k-points centred on Γ, Gaussian smearing of 0.15 eV extrapolated to zero, and a dipole correction. Spin is collinear, with a free moment. Each site and saddle is converged to 0.03 eV/Å on DFT's own forces, and each saddle's DFT curvature along its path is negative or nearly zero, unless a doubt says otherwise. Forces had an SCF tolerance of 1e-6 eV an atom, which is looser than the default. Each energy had the default, and the program's search for lower electronic states. In a magnetic slab that search keeps the order of the slab's moments.", "r²SCAN+rVV10": "Converged in the same way at its own lattice constant (+0.4%), with a cutoff of 450 eV. Its points began at PBEsol's, and it had no search of its own for other sites or paths.", "RPBE": "Converged in the same way at its own lattice constant (+2.7%), with a cutoff of 420 eV. Its points began at PBEsol's, and it had no search of its own for other sites or paths.", "search": "The learned potential PET-MAD-S v1.6.0 and then PET-OMat-S v1.0.0, corrected to this case's 30 PBEsol points, proposed the structures. From 20 unlike places it found 4 sites and traced 6 paths between sites, and 1 exchange with one surface atom, of which DFT followed the lowest if it came within about 0.6 eV of the hops. Every energy here is DFT's, but which sites a saddle joins, and the stability of each point in other directions, rest on that corrected potential.", "left_out": "The energies have no zero-point or thermal part, and no spin–orbit coupling. The cell is neutral, and the surface has no defects but those named."}, "known_errors": ["Against 5 measured barriers along steps, r²SCAN+rVV10's median error is 35% (0.27 eV), and against 10 measured Ehrlich–Schwoebel barriers it is 0.15 eV (120% of their mean size), with 0.68 eV the worst. PBEsol's are 39% and 136%, and RPBE's 30% and 98%. Always guessing the median measured value would err by 18% and 0.05 eV (44%), so both miss our marks. It was noticed afterwards that one measured descent probably counts from a trap at the step's brink. Counted so, r²SCAN+rVV10's median error falls to 0.10 eV (85%), which still misses. Real steps have kinks, at which descent can be easier. On flat faces, mostly of metals, r²SCAN+rVV10's barriers have a median error of 26% against 87 measurements, which misses our mark of 20%.", "Against 26 measured adsorption energies of metal atoms, nearly all on metals, r²SCAN+rVV10's median error is 26% (0.53 eV; always guessing the measured median gives 15%), and it binds too strongly in 21. That misses our mark of 10%.", "A harder search from other starts, begun on another potential, was made for 7 random cases of this sort (1 slower one had not ended, and may do worse). It changed none of 27 barriers by over 0.03 eV, and 1 more had a value in only one of the searches. Rearranged structures are only met by chance, and it met one over 0.1 eV below the usual search's lowest in none of those cases.", "In 4 random cases at steps, one more layer with a finer k-mesh and more vacuum changed barriers by a mean of 0.02 eV (4% of their mean size) and at most 0.05 eV, and adsorption energies by a mean of 0.01 eV (1% or less of their mean size) and at most 0.01 eV. It changed one case's Ehrlich–Schwoebel barriers by more, from +0.09 to -0.06 eV by a hop, and from -0.07 to -0.16 by exchange. Wider terraces weren't tried. "], "meanings": "An adsorption energy is from the clean slab and the free atom, and is negative where the atom binds. The terrace's hop runs along the step, between the first and second rows behind the edge's own. A barrier for descending counts from the lowest site at the brink, or from the terrace's if the brink has none. An Ehrlich–Schwoebel barrier is the descent's saddle less that of the terrace's hop. In an exchange the adatom takes the place of an atom of the edge, and pushes it out to the step's foot. Exchange on the terrace and along the foot isn't covered, though on some (100) faces it is the terrace's easier move.", "doubts": ["Some of these results are doubtful; see the notes after them."], "energies_eV": {"barrier for hopping on the terrace": {"PBEsol": 1.186, "r²SCAN+rVV10": 1.15, "RPBE": 1.024}, "barrier for hopping along the step's foot": {"PBEsol": 0.791, "r²SCAN+rVV10": 0.693, "RPBE": 0.632}, "barrier for descending by a hop": {"PBEsol": 1.51, "r²SCAN+rVV10": 1.485, "RPBE": 1.273}, "Ehrlich–Schwoebel barrier, by a hop": {"PBEsol": 0.418, "r²SCAN+rVV10": 0.484, "RPBE": 0.339}, "barrier for descending by exchange": {"PBEsol": 0.347, "r²SCAN+rVV10": 0.49, "RPBE": 0.319}, "Ehrlich–Schwoebel barrier, by exchange": {"PBEsol": -0.745, "r²SCAN+rVV10": -0.511, "RPBE": -0.616}, "energy at the step's foot, from the terrace": {"PBEsol": -0.485, "r²SCAN+rVV10": -0.431, "RPBE": -0.346}, "adsorption energy at the step's foot": {"PBEsol": -5.969, "r²SCAN+rVV10": -5.357, "RPBE": -4.44}, "adsorption energy in the rearranged structure": {"PBEsol": -6.377}}, "agreement_between_methods": ["The barrier for hopping along the step's foot spans 0.159 eV among these 3 methods, or 23% of their mean size.", "The adsorption energy at the step's foot spans 1.529 eV among these 3 methods, or 29% of their mean size.", "Of descent by a hop and descent by exchange, descent by exchange is lower in PBEsol, r²SCAN+rVV10 and RPBE.", "They agree on the sign of each energy that more than one of them gives."], "rates_per_second": {"about": "At 25, 100, 250 and 400 °C, for crossing one copy of that saddle from the site that its barrier counts from, by transition-state theory with no tunnelling or recrossing. Every method takes PBEsol's prefactors, which treat the adatom alone, on a held slab, as a quantum harmonic oscillator. The prefactors haven't been checked against measurements, and an error of 0.1 eV in a barrier changes a rate 49-fold at 25 °C and 5.6-fold at 400 °C.", "hopping on the terrace": {"prefactor": "3.2e12, 3.2e12, 3.2e12, 3.2e12 (from vibrations of 4.2, 4.2 and 4.8 THz at the site, and 4.9 and 5.4 THz across the saddle)", "PBEsol": "2.9e-8, 3.1e-4, 1.2e1, 4.2e3", "r²SCAN+rVV10": "1.2e-7, 9.4e-4, 2.7e1, 7.9e3", "RPBE": "1.6e-5, 4.7e-2, 4.4e2, 6.9e4", "fastest_over_slowest": "5.5e2, 1.5e2, 36, 16"}, "hopping along the step's foot": {"prefactor": "4.6e12, 4.5e12, 4.5e12, 4.5e12 (from vibrations of 4.0, 4.2 and 4.7 THz at the site, and 3.4 and 5.2 THz across the saddle)", "PBEsol": "1.9e-1, 9.4e1, 1.1e5, 5.4e6", "r²SCAN+rVV10": "8.8e0, 2.0e3, 9.5e5, 2.9e7", "RPBE": "9.5e1, 1.3e4, 3.7e6, 8.3e7", "fastest_over_slowest": "4.9e2, 1.4e2, 34, 16"}, "descending by a hop": {"prefactor": "3.3e12, 3.3e12, 3.3e12, 3.3e12 (from vibrations of 4.1, 4.2 and 4.8 THz at the site, and 4.6 and 5.4 THz across the saddle)", "PBEsol": "9.9e-14, 1.3e-8, 9.3e-3, 1.6e1", "r²SCAN+rVV10": "2.6e-13, 2.9e-8, 1.6e-2, 2.5e1", "RPBE": "1.0e-9, 2.1e-5, 1.8e0, 9.7e2", "fastest_over_slowest": "1.0e4, 1.6e3, 1.9e2, 59"}, "descending by exchange": {"prefactor": "3.2e12, 3.2e12, 3.2e12, 3.2e12 (assumed to be that for hopping on the terrace, so these rates may be tenfold off or more)", "PBEsol": "4.4e6, 6.6e7, 1.5e9, 8.1e9", "r²SCAN+rVV10": "1.7e4, 7.7e5, 6.1e7, 6.9e8", "RPBE": "1.3e7, 1.6e8, 2.7e9, 1.3e10", "fastest_over_slowest": "7.8e2, 2.0e2, 44, 19"}}, "sites_and_saddles_in_PBEsol": {"terrace site": {"nearest_neighbours_A": "3 Pd at 2.47, 1 Pd at 2.48", "distance_beyond_the_edge's_row_A": -4.04, "height_over_the_edge's_row_A": 1.55, "most_displaced_atom_of_the_slab": "Pd, by 0.12 Å", "adatom's_Bader_charge_e": 0.32, "adatom's_Hirshfeld_moment_muB": 2.46, "cell's_moment_muB": 6.61, "change_in_the_work_function_eV": -0.26, "atoms_around_the_adatom_A": "Ru 0.00 0.00 0.00; Pd -1.44 -1.20 -1.61; Pd 1.44 -1.20 -1.61; Pd -1.43 1.63 -1.20; Pd 1.43 1.62 -1.20; Pd 0.00 0.50 -3.30"}, "saddle on the terrace": {"energy_over_the_terrace_site_eV": 1.186, "nearest_neighbours_A": "2 Pd at 2.35", "distance_beyond_the_edge's_row_A": -4.02, "height_over_the_edge's_row_A": 1.74, "most_displaced_atom_of_the_slab": "Pd, by 0.25 Å", "adatom's_Bader_charge_e": 0.32, "adatom's_Hirshfeld_moment_muB": 2.66, "cell's_moment_muB": 5.66, "change_in_the_work_function_eV": -0.34, "adatom's_rough_share_of_the_motion_along_the_path": 0.92, "atoms_around_the_adatom_A": "Ru 0.00 0.00 0.00; Pd 0.00 -1.31 -1.94; Pd 0.00 1.84 -1.46; Pd -2.71 -1.11 -1.79; Pd 2.71 1.58 -1.40; Pd 2.72 -1.12 -1.79; Pd -2.71 1.59 -1.40; Pd -1.35 0.53 -3.50; Pd 1.36 0.52 -3.50"}, "site at the brink": {"energy_over_the_terrace_site_eV": 0.094, "nearest_neighbours_A": "2 Pd at 2.47, 2 Pd at 2.48", "distance_beyond_the_edge's_row_A": -1.33, "height_over_the_edge's_row_A": 1.53, "most_displaced_atom_of_the_slab": "Pd, by 0.12 Å", "adatom's_Bader_charge_e": 0.31, "adatom's_Hirshfeld_moment_muB": 2.41, "cell's_moment_muB": 5.55, "change_in_the_work_function_eV": -0.27, "atoms_around_the_adatom_A": "Ru 0.00 0.00 0.00; Pd -1.44 -1.18 -1.62; Pd 1.44 -1.19 -1.62; Pd 1.42 1.60 -1.25; Pd -1.42 1.60 -1.25; Pd 0.00 0.54 -3.31"}, "saddle of the descent by a hop": {"energy_over_the_terrace_site_eV": 1.604, "nearest_neighbours_A": "2 Pd at 2.35", "distance_beyond_the_edge's_row_A": 0.64, "height_over_the_edge's_row_A": 1.67, "most_displaced_atom_of_the_slab": "Pd, by 0.18 Å", "adatom's_Bader_charge_e": 0.31, "adatom's_Hirshfeld_moment_muB": 2.82, "cell's_moment_muB": 5.89, "change_in_the_work_function_eV": -0.43, "adatom's_rough_share_of_the_motion_along_the_path": 0.94, "atoms_around_the_adatom_A": "Ru 0.00 0.00 0.00; Pd -1.55 -0.37 -1.73; Pd 1.55 -0.37 -1.72; Pd 0.00 1.39 -3.15; Pd 1.38 -3.03 -2.08; Pd -1.38 -3.03 -2.08; Pd 0.00 -1.35 -3.74"}, "saddle of the descent by exchange": {"energy_over_the_terrace_site_eV": 0.442, "nearest_neighbours_A": "1 Pd at 2.35, 1 Pd at 2.37, 1 Pd at 2.42, 1 Pd at 2.56, 1 Pd at 2.63", "distance_beyond_the_edge's_row_A": -1.03, "height_over_the_edge's_row_A": 0.84, "most_displaced_atom_of_the_slab": "Pd, by 0.99 Å, with its neighbours 1 Ru at 2.35, 1 Pd at 2.55, 1 Pd at 2.64, 1 Pd at 2.65 Å", "adatom's_Bader_charge_e": 0.33, "adatom's_Hirshfeld_moment_muB": 1.93, "cell's_moment_muB": 4.26, "change_in_the_work_function_eV": -0.08, "adatom's_rough_share_of_the_motion_along_the_path": 0.45, "atoms_around_the_adatom_A": "Ru 0.00 0.00 0.00; Pd -1.22 2.00 -0.24; Pd -1.13 -1.85 -0.96; Pd 1.99 1.24 -0.60; Pd 1.80 -1.55 -0.94; Pd 0.40 0.14 -2.59; Pd -2.25 0.15 -2.58; Pd 0.43 2.86 -2.13; Pd -3.70 1.20 -0.65; Pd 0.40 -2.58 -3.09; Pd -3.76 -1.51 -1.02; Pd 3.17 0.15 -2.72"}, "site at the step's foot": {"energy_over_the_terrace_site_eV": -0.485, "nearest_neighbours_A": "2 Pd at 2.49, 2 Pd at 2.53, 1 Pd at 2.63", "distance_beyond_the_edge's_row_A": 2.74, "height_over_the_edge's_row_A": -0.24, "most_displaced_atom_of_the_slab": "Pd, by 0.12 Å", "adatom's_Bader_charge_e": 0.34, "adatom's_Hirshfeld_moment_muB": 2.3, "cell's_moment_muB": 5.4, "change_in_the_work_function_eV": -0.13, "atoms_around_the_adatom_A": "Ru 0.00 0.00 0.00; Pd 1.46 -1.00 -1.75; Pd -1.46 -1.01 -1.75; Pd -1.40 1.71 -1.24; Pd 1.40 1.71 -1.24; Pd 0.00 -2.63 -0.14; Pd 0.00 0.62 -3.42; Pd -2.75 -2.76 -0.15; Pd 2.75 -2.76 -0.15"}, "saddle along the step's foot": {"energy_over_the_terrace_site_eV": 0.306, "nearest_neighbours_A": "1 Pd at 2.39, 1 Pd at 2.58, 1 Pd at 2.60, 1 Pd at 2.61", "distance_beyond_the_edge's_row_A": 2.33, "height_over_the_edge's_row_A": 0.16, "most_displaced_atom_of_the_slab": "Pd, by 0.31 Å", "adatom's_Bader_charge_e": 0.35, "adatom's_Hirshfeld_moment_muB": 2.61, "cell's_moment_muB": 7.77, "change_in_the_work_function_eV": -0.15, "adatom's_rough_share_of_the_motion_along_the_path": 0.85, "atoms_around_the_adatom_A": "Ru 0.00 0.00 0.00; Pd -0.01 -0.60 -2.31; Pd 0.00 2.08 -1.53; Pd 1.36 -2.17 -0.45; Pd -1.37 -2.18 -0.45; Pd 2.73 -0.47 -2.00; Pd -2.74 -0.47 -2.00; Pd 2.73 2.19 -1.63; Pd -2.74 2.18 -1.63; Pd 0.00 -3.29 -2.56; Pd 1.39 1.11 -3.78; Pd -1.40 1.11 -3.78"}, "rearranged structure": {"energy_over_the_terrace_site_eV": -0.892, "nearest_neighbours_A": "2 Pd at 2.57, 1 Pd at 2.59, 2 Pd at 2.61, 1 Pd at 2.62, 2 Pd at 2.65", "distance_beyond_the_edge's_row_A": 0.04, "height_over_the_edge's_row_A": -0.19, "most_displaced_atom_of_the_slab": "Pd, by 2.62 Å, with its neighbours 1 Ru at 2.59, 2 Pd at 2.59, 2 Pd at 2.75 Å", "adatom's_Bader_charge_e": 0.29, "adatom's_Hirshfeld_moment_muB": 1.3, "cell's_moment_muB": 2.83, "change_in_the_work_function_eV": -0.09, "atoms_around_the_adatom_A": "Ru 0.00 0.00 0.00; Pd -1.38 -1.07 -1.88; Pd 1.38 -1.07 -1.88; Pd 0.00 2.52 0.59; Pd -1.43 1.67 -1.40; Pd 1.43 1.67 -1.40; Pd 0.00 -2.62 -0.14; Pd 2.64 -0.07 0.22; Pd -2.65 -0.06 0.22; Pd 0.00 0.60 -3.54; Pd -2.74 -2.73 -0.16; Pd 2.74 -2.73 -0.16"}}, "clean_surface": {"work_function_eV": {"PBEsol": 5.15, "r²SCAN+rVV10": 5.07, "RPBE": 4.82}, "largest_Hirshfeld_moment_of_an_atom_muB": {"PBEsol": 0.0, "r²SCAN+rVV10": 0.48, "RPBE": 0.33}}, "free_atom": {"moment_muB": {"PBEsol": 4.0, "r²SCAN+rVV10": 4.0, "RPBE": 4.0}}, "notes_on_the_results": {"doubts": ["The search met a structure in which the atom has gone beneath the surface, or displaced or reacted with its atoms, and which is 0.41 eV lower in PBEsol. So any barriers are those of a metastable adatom. In PBEsol that structure is the exchange's end.", "The clean slab is magnetic in r²SCAN+rVV10 (up to 0.48 μB on an atom) and RPBE (up to 0.33 μB on an atom), but not in PBEsol. That magnetism may be an error of the functional, which its values then carry."]}, "run_times": ["r²SCAN+rVV10 relaxation of a bulk metal in the DFT code (1 atoms): 9 s on 8 vCPUs (AMD EPYC).", "r²SCAN+rVV10 relaxation of a clean slab (80 atoms): 90 s on one H100.", "PBEsol relaxation of a bulk metal in the DFT code (1 atoms): 7 s on 8 vCPUs (AMD EPYC).", "PBEsol relaxation of a clean slab, 2 runs (80 atoms): 15 to 28 s each on one H100.", "search for sites and paths on the learned potential PET-MAD-S v1.6.0 (81 atoms): 405 s on 8 vCPUs (AMD EPYC).", "PBEsol single points that steer the search in the DFT code, 5 runs (81 atoms): 18 to 20 s each on one H100.", "search for sites and paths on the learned potential PET-OMat-S v1.0.0, corrected to the DFT points so far, 2 runs (81 atoms): 188 to 284 s each on 8 vCPUs (AMD EPYC, Intel Xeon).", "PBEsol points that settle a minimum, and its search for lower states, in the DFT code, 4 runs (81 atoms): 34 to 41 s each on one H100.", "PBEsol points that settle a saddle, and its search for lower states, in the DFT code, 4 runs (81 atoms): 41 to 47 s each on one H100.", "PBEsol single point of a clean slab, with the search for lower states, in the DFT code (80 atoms): 31 s on one H100.", "PBEsol states of a free atom in the DFT code (1 atoms): 14 s on 8 vCPUs (AMD EPYC).", "PBEsol single points for the adatom's vibrations in the DFT code, 6 runs (81 atoms): 35 to 64 s each on one H100.", "r²SCAN+rVV10 single point of a clean slab, with the search for lower states, in the DFT code (80 atoms): 29 s on one H100.", "r²SCAN+rVV10 states of a free atom in the DFT code (1 atoms): 40 s on 8 vCPUs (AMD EPYC).", "r²SCAN+rVV10 points that settle a minimum, and its search for lower states, in the DFT code, 3 runs (81 atoms): 51 to 102 s each on one H100.", "r²SCAN+rVV10 points that settle a saddle, and its search for lower states, in the DFT code, 4 runs (81 atoms): 62 to 82 s each on one H100.", "RPBE relaxation of a bulk metal in the DFT code (1 atoms): 12 s on 8 vCPUs (AMD EPYC).", "RPBE relaxation of a clean slab, 2 runs (80 atoms): 16 to 27 s each on one H100.", "RPBE single point of a clean slab, with the search for lower states, in the DFT code (80 atoms): 23 s on one H100.", "RPBE states of a free atom in the DFT code (1 atoms): 16 s on 8 vCPUs (AMD EPYC).", "RPBE points that settle a minimum, and its search for lower states, in the DFT code, 3 runs (81 atoms): 34 to 47 s each on one H100.", "RPBE points that settle a saddle, and its search for lower states, in the DFT code, 4 runs (81 atoms): 41 to 50 s each on one H100."]}